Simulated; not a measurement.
{"formula": "BaSrIn2Sn2", "space_group": "P6_3/mmc", "property": "Mössbauer parameters", "of": {"nucleus": "119Sn"}, "method": {"name": "r²SCAN", "program": "dft", "known_error": "In our tests its isomer shifts missed 27 measured ones by 0.12 mm/s on average, and its splittings were typically a quarter off, and too large for tin(II)."}, "notes": ["The parameters are for atoms at rest. Velocities are for the γ ray of 23.87 keV. The splitting has the sign of eQVzz, for the excited level's tabulated quadrupole moment Q of −132 mb (Stone, IAEA, INDC(NDS)-0833, 2021).", "The isomer shift is against CaSnO₃ or SnO₂, from the density at the nucleus by a straight line that is fitted to the measured shifts of 27 sites. How well it ranks similar crystals hasn't been tested.", "Spin–orbit coupling is left out, which can move the gradients at and beside In and Sn. In our tests it moved some heavy elements' by next to nothing, and Bi's in Bi₂Se₃ by over half."], "values": {"sites": {"Sn": {"isomer_shift_mm_per_s": 2.04, "quadrupole_splitting_mm_per_s": 0.83, "Vzz_1e21_V_per_m2": -10.0, "asymmetry": 0, "Vzz_axis": "along c"}}}, "structure": {"cell": {"a": 4.868, "c": 19.354}, "sites": [["Ba", "2a", 0, 0, 0], ["Sr", "2b", 0, 0, 0.25], ["In", "4f", "1/3", "2/3", 0.1621], ["Sn", "4f", "1/3", "2/3", 0.6158]], "relaxed_in": "r²SCAN", "starting_structure": "a calculated one from the Open Quantum Materials Database"}, "ground_state": {"method": "r²SCAN", "program": "dft", "energy_above_hull_meV_per_atom": 0, "magnetic_order": "none"}, "notes_on_the_results": {"notes": ["By Löwdin's projections, Sn's valence shell holds 1.33 s and 2.87 p electrons, of which the p orbital along the axis of Vzz holds 1.08 electrons, and the two across it 0.90 each on average. These counts move charge from anions to cations, so they compare only between sites with like neighbours, and to about 0.03 electron. In our tests an imbalance of under 0.2 electron followed the gradient poorly. In a few test crystals an s electron was worth about +3.6 mm/s of shift, and a p electron −0.4."]}, "run_times": {"this_property": ["r²SCAN single point with electric field gradients (12 atoms, 676 k-points): 16 s on 16 vCPUs (AMD EPYC).", "r²SCAN single point with electric field gradients (12 atoms, 300 k-points): 28 s on 4 vCPUs (AMD EPYC).", "r²SCAN single point (12 atoms, 300 k-points): 39 s on 4 vCPUs (AMD EPYC).", "Together these used 8.7 vCPU-minutes."]}}